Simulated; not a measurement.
{"series": "SiBr2Cl*, on the clean faces of conductors", "what_changes": "the face", "about": "These values are gathered from the members' own records, and the series may have further members that aren't given here. A pair of members is compared in the methods that have both. The methods disagree on it if two put it in opposite orders, each by more than any stated margin, and it's otherwise too close to tell if one is within that margin. Signs are counted likewise. A percentage is null where the mean size is within the margin. Agreement between methods doesn't show that they're right.", "quantities": [{"quantity": "the energy of HCl(g) + SiH4(g) + 2 HBr(g) → SiBr2Cl* + 3.5 H2(g), in eV", "methods_and_checks": ["Plane-wave PAW DFT. rev-vdW-DF2 made the structures and vibrations, from starts that learned potentials proposed, and r²SCAN+rVV10, optB88-vdW and RPBE are single points on those structures. optB88-vdW is close kin to rev-vdW-DF2, so their agreement shows little, and RPBE has no dispersion, so it binds large fragments too weakly. A star marks what is adsorbed. Each fragment is alone in its cell on a clean face, where a film that grows is crowded and rough. Energies are electronic, with no zero-point energy unless they say so. Against 9 binding energies of H, O and small molecules on Ru, Rh and Ir, derived from measurements, the mean absolute error was 0.33 eV (29% of the mean size) in rev-vdW-DF2, 0.49 (43%) in r²SCAN+rVV10, 0.33 (29%) in optB88-vdW and 0.29 (25%) in RPBE. In rev-vdW-DF2, all of them were too strong. RPBE's error is mostly that of NH₃ and two alkanes, which it binds too weakly or not at all. In rev-vdW-DF2, 7 differences between them of over 0.2 eV (0.61 on average) were 25% off, and 100% had the right sign. So rev-vdW-DF2 missed our pass mark (0.2 eV and 25%, with differences under 50% off and 85% right in sign). Trends between faces are barely tested. No measured case had a halogen, a precursor or a large ligand, or was on Mo or a compound."], "members": [{"member": "C49-TiSi₂(021)", "note": "In DFT 1 of its 5 starts didn't stay whole, and the lowest of those became SiBrCl* + Br*, so this minimum may be a high and short-lived one, whose energy is no guide to how strongly the face binds it.", "rev-vdW-DF2": -3.23, "r²SCAN+rVV10": -3.38, "optB88-vdW": -3.36, "RPBE": -2.09}, {"member": "C54-TiSi₂(111)", "rev-vdW-DF2": -3.34, "r²SCAN+rVV10": -3.33, "optB88-vdW": -3.42, "RPBE": -2.13}, {"member": "C54-TiSi₂(131)", "rev-vdW-DF2": -4.7, "r²SCAN+rVV10": -4.71, "optB88-vdW": -4.77, "RPBE": -3.3}, {"member": "HfSi(210)", "note": "In DFT 1 of its 5 starts didn't stay whole, and the lowest of those became SiBr2* + Cl*, so this minimum may be a high and short-lived one, whose energy is no guide to how strongly the face binds it.", "rev-vdW-DF2": -4.49, "r²SCAN+rVV10": -4.51, "optB88-vdW": -4.6, "RPBE": -3.13}, {"member": "Mo₃Si(110)", "rev-vdW-DF2": -3.98, "r²SCAN+rVV10": -3.98, "optB88-vdW": -4.05, "RPBE": -2.68}, {"member": "Mo₅Si₃(110)", "rev-vdW-DF2": -3.6, "r²SCAN+rVV10": -3.66, "optB88-vdW": -3.69, "RPBE": -2.24}, {"member": "NbSi₂(10-12)", "note": "In DFT 1 of its 5 starts didn't stay whole, and the lowest of those became SiBrCl* + Br*, so this minimum may be a high and short-lived one, whose energy is no guide to how strongly the face binds it.", "rev-vdW-DF2": -3.45, "r²SCAN+rVV10": -3.44, "optB88-vdW": -3.5, "RPBE": -2.19}, {"member": "ScSi(010)", "note": "In DFT 1 of its 5 starts didn't stay whole, and the lowest of those became SiBrCl* + Br*, so this minimum may be a high and short-lived one, whose energy is no guide to how strongly the face binds it.", "rev-vdW-DF2": -4.92, "r²SCAN+rVV10": -4.96, "optB88-vdW": -5.11, "RPBE": -3.73}, {"member": "TaSi₂(10-12)", "note": "In DFT 1 of its 5 starts didn't stay whole, and the lowest of those became SiBrCl* + Br*, so this minimum may be a high and short-lived one, whose energy is no guide to how strongly the face binds it.", "rev-vdW-DF2": -3.42, "r²SCAN+rVV10": -3.43, "optB88-vdW": -3.47, "RPBE": -2.16}, {"member": "TiSi(210)", "note": "In DFT 1 of its 5 starts didn't stay whole, and the lowest of those became SiBrCl* + Br*, so this minimum may be a high and short-lived one, whose energy is no guide to how strongly the face binds it.", "rev-vdW-DF2": -4.2, "r²SCAN+rVV10": -4.17, "optB88-vdW": -4.29, "RPBE": -2.79}, {"member": "ZrSi₂(021)", "rev-vdW-DF2": -3.56, "r²SCAN+rVV10": -3.72, "optB88-vdW": -3.67, "RPBE": -2.34}, {"member": "hexagonal MoSi₂(10-11)", "note": "It moves an atom of the slab by 1.11 Å, so it doesn't simply lie on the face as that was cut.", "rev-vdW-DF2": -3.15, "r²SCAN+rVV10": -3.3, "optB88-vdW": -3.26, "RPBE": -1.75}, {"member": "tetragonal MoSi₂(110)", "rev-vdW-DF2": -4.46, "r²SCAN+rVV10": -4.41, "optB88-vdW": -4.49, "RPBE": -2.98}, {"member": "tetragonal MoSi₂(112)", "rev-vdW-DF2": -3.56, "r²SCAN+rVV10": -3.72, "optB88-vdW": -3.71, "RPBE": -2.6}, {"member": "tetragonal WSi₂(112)", "rev-vdW-DF2": -3.59, "r²SCAN+rVV10": -3.76, "optB88-vdW": -3.74, "RPBE": -2.63}], "agreement": {"margin": 0.05, "all methods but RPBE": {"on_each_member's_sign": {"agree": 15, "disagree": 0}, "on_each_pair's_order": {"agree": 93, "disagree": 0, "too_close_to_tell": 12}}, "all methods": {"on_each_member's_sign": {"agree": 15, "disagree": 0}, "on_each_pair's_order": {"agree": 91, "disagree": 0, "too_close_to_tell": 14}}, "r²SCAN+rVV10 against rev-vdW-DF2": {"on_each_member's_sign": {"agree": 15, "disagree": 0}, "on_each_pair's_order": {"agree": 94, "disagree": 0, "too_close_to_tell": 11}, "mean_difference": -0.0553, "mean_absolute_difference_as_percent_of_the_mean_size": 1.8, "mean_absolute_difference_in_changes_between_members_as_percent_of_their_mean_size": 13.9}, "optB88-vdW against rev-vdW-DF2": {"on_each_member's_sign": {"agree": 15, "disagree": 0}, "on_each_pair's_order": {"agree": 96, "disagree": 0, "too_close_to_tell": 9}, "mean_difference": -0.0987, "mean_absolute_difference_as_percent_of_the_mean_size": 2.6, "mean_absolute_difference_in_changes_between_members_as_percent_of_their_mean_size": 7.8}, "RPBE against rev-vdW-DF2": {"on_each_member's_sign": {"agree": 15, "disagree": 0}, "on_each_pair's_order": {"agree": 93, "disagree": 0, "too_close_to_tell": 12}, "mean_difference": 1.26, "mean_absolute_difference_as_percent_of_the_mean_size": 32.8, "mean_absolute_difference_in_changes_between_members_as_percent_of_their_mean_size": 27.0}}}]}